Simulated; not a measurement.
{"material": "β-Al₀.₇₅Ga₁.₂₅O₃/β-Al₁.₂₅Ga₀.₇₅O₃ on β-Al₀.₇₅Ga₁.₂₅O₃(−201)", "family": "junctions of β-Ga₂O₃'s alloys", "design": {"substrate": "beta-Al0.75Ga1.25O3", "face": "-201", "first": "beta-Al0.75Ga1.25O3", "second": "beta-Al1.25Ga0.75O3"}, "junction": "β-Al₀.₇₅Ga₁.₂₅O₃/β-Al₁.₂₅Ga₀.₇₅O₃ on β-Al₀.₇₅Ga₁.₂₅O₃(−201)", "structure": "β-gallia", "substrate": "β-Al₀.₇₅Ga₁.₂₅O₃", "face": "(−201)", "method": {"program": "dft", "version": "0.2.0 for most permittivities and relaxations of superlattices", "settings": "PAW at 520 eV. Each layer is relaxed in r²SCAN as a strained bulk crystal. Its band edges are those of a dielectric-dependent hybrid, which is PBE0 with its share of exact exchange set once to the inverse of the layer's electronic permittivity in r²SCAN. r²SCAN adds the shifts from a finer k-mesh and from spin–orbit coupling. The potentials at the atoms of an r²SCAN superlattice line up the two layers, whose middles are held while the interfaces relax, and the barriers are the mean of its two interfaces'."}, "check_against_measurements": {"summary": "The barrier for electrons was compared with 10 measured junctions of β-(Al,Ga)₂O₃ on β-Ga₂O₃ (Bhuiyan et al., 2020, 2021 and 2023; Wakabayashi et al., 2018), each a valence offset from photoemission plus measured gaps, with up to 52% Al, which was rounded to eighths. Its mean error was 0.07 eV in a value and 0.12 eV in a change between two junctions, but nine of the ten come from one laboratory and are uncertain by 0.15 to 0.2 eV, and four are on (100), which isn't offered here since its calculated value depends by up to 0.2 eV on where the alloy's cell is cut. The barrier for holes, on which the type of alignment rests, failed its check, and the face's effect, alloys with In or more Al, other substrates and the gaps are unchecked.", "properties": {"barrier for electrons": {"bar": "met", "least_change_taken_as_resolved": "0.2 eV"}}, "failed": {"barrier for holes": "an error in a change of 0.133 eV, against a bar of 0.06 and 0.125 for predicting no change"}}, "warnings": "An alloy is one small ordered cell, the interfaces are undoped, and the atoms don't vibrate. Whether a layer could be grown, or would relax its strain, separate or take another structure, is untested.", "definitions": "The barrier for electrons is the second layer's conduction edge less the first's, and that for holes is the first's valence edge less the second's. Of the four methods, the last is the result, and the only one that the check against measurements speaks of. The substrate only sets the lattice in the plane. Strain is positive under tension, against a lattice that in an alloy is interpolated linearly between calculated ones.", "barriers_from_the_first_layer_into_the_second_eV": {"r²SCAN": {"electrons": 0.44, "holes": 0.015}, "HSE06": {"electrons": 0.41, "holes": 0.034}, "dielectric-dependent hybrid": {"electrons": 0.477, "holes": 0.155}, "that hybrid with spin–orbit coupling": {"electrons": 0.477, "holes": 0.155}}, "calculated_alignment": "straddling (type I)", "layers": [{"material": "β-Al₀.₇₅Ga₁.₂₅O₃", "is_an_ordered_model_of_an_alloy": true, "strains_along_the_cell_vectors_in_the_plane_percent": [0.0, 0.0], "principal_strains_in_the_plane_percent": [-0.0, 0.0], "strain_along_the_growth_percent": -0.1, "mean_bonds_A": {"Al–O": 1.936, "Ga–O": 1.988, "Ga–O in tetrahedra": 1.843}, "electronic_permittivity_r2scan": 3.45, "share_of_exact_exchange": 0.29, "orbitals_of_the_edges_r2scan": {"valence": {"O 2p": 0.985, "Ga 4p": 0.005}, "conduction": {"O 2s": 0.309, "O 2p": 0.052, "Al 3s": 0.131, "Ga 4s": 0.496, "Ga 4p": 0.011}}, "gap_eV": {"r²SCAN": 3.66, "HSE06": 4.795, "dielectric-dependent hybrid": 5.946, "that hybrid with spin–orbit coupling": 5.946}, "structure_before_relaxing_A": {"symbols": ["O", "O", "O", "O", "O", "O", "O", "O", "O", "O", "O", "O", "Al", "Al", "Al", "Ga", "Ga", "Ga", "Ga", "Ga"], "cell": [[14.530355, 0.0, 0.0], [0.0, 2.991, 0.0], [3.385299, 0.0, 4.632968]], "positions": [[3.248361, 0.0, 1.005354], [10.513539, 1.4955, 1.005354], [12.877612, 0.0, 1.019253], [5.612435, 1.4955, 1.019253], [8.104161, 0.0, 1.227737], [15.369338, 1.4955, 1.227737], [9.811494, 0.0, 3.405232], [2.546316, 1.4955, 3.405232], [5.038042, 0.0, 3.613715], [12.30322, 1.4955, 3.613715], [14.667293, 0.0, 3.627614], [7.402115, 1.4955, 3.627614], [4.960633, 0.0, 0.027798], [12.22581, 1.4955, 0.027798], [12.955022, 0.0, 4.60517], [5.689844, 1.4955, 4.60517], [14.525964, 0.0, 1.783693], [7.260786, 1.4955, 1.783693], [3.389691, 0.0, 2.849275], [10.654869, 1.4955, 2.849275]]}, "structure_after_relaxing_A": {"symbols": ["O", "O", "O", "O", "O", "O", "O", "O", "O", "O", "O", "O", "Al", "Al", "Al", "Ga", "Ga", "Ga", "Ga", "Ga"], "cell": [[14.530355, 0.0, 0.0], [0.0, 2.991, 0.0], [3.400521, 0.0, 4.628432]], "positions": [[3.30967, 0.0, 0.994753], [10.526318, 1.4955, 0.982603], [12.834397, -0.0, 0.978918], [5.634833, 1.4955, 0.960119], [8.169045, 0.0, 1.182758], [15.360986, 1.4955, 1.227506], [9.8053, -0.0, 3.434029], [2.484956, 1.4955, 3.448202], [5.045554, 0.0, 3.590169], [12.34493, 1.4955, 3.650314], [14.651813, -0.0, 3.663766], [7.463234, 1.4955, 3.630323], [4.983233, 0.0, 0.006579], [12.187072, 1.4955, 0.017286], [12.986384, 0.0, 4.624654], [5.713188, 1.4955, 4.613588], [14.468438, -0.0, 1.803399], [7.278857, 1.4955, 1.768512], [3.368653, -0.0, 2.856913], [10.691898, 1.4955, 2.849924]]}}, {"material": "β-Al₁.₂₅Ga₀.₇₅O₃", "is_an_ordered_model_of_an_alloy": true, "strains_along_the_cell_vectors_in_the_plane_percent": [0.95, 1.12], "principal_strains_in_the_plane_percent": [0.95, 1.12], "strain_along_the_growth_percent": -0.71, "mean_bonds_A": {"Al–O": 1.942, "Al–O in tetrahedra": 1.789, "Ga–O in tetrahedra": 1.843}, "electronic_permittivity_r2scan": 3.26, "share_of_exact_exchange": 0.307, "orbitals_of_the_edges_r2scan": {"valence": {"O 2p": 0.978, "Al 3p": 0.007, "Ga 4p": 0.007}, "conduction": {"O 2s": 0.307, "O 2p": 0.063, "Al 3s": 0.243, "Ga 4s": 0.376, "Ga 4p": 0.006}}, "gap_eV": {"r²SCAN": 4.116, "HSE06": 5.239, "dielectric-dependent hybrid": 6.578, "that hybrid with spin–orbit coupling": 6.578}, "structure_before_relaxing_A": {"symbols": ["O", "O", "O", "O", "O", "O", "O", "O", "O", "O", "O", "O", "Al", "Al", "Al", "Al", "Al", "Ga", "Ga", "Ga"], "cell": [[14.530355, 0.0, 0.0], [0.0, 2.991, 0.0], [3.336202, 0.0, 4.565992]], "positions": [[3.237707, 0.0, 0.99082], [10.502885, 1.4955, 0.99082], [12.866811, 0.0, 1.004518], [5.601634, 1.4955, 1.004518], [8.09115, 0.0, 1.209988], [15.356327, 1.4955, 1.209988], [9.775408, 0.0, 3.356004], [2.51023, 1.4955, 3.356004], [4.999746, 0.0, 3.561474], [12.264924, 1.4955, 3.561474], [14.62885, 0.0, 3.575172], [7.363673, 1.4955, 3.575172], [4.960338, 0.0, 0.027396], [12.225516, 1.4955, 0.027396], [12.90622, 0.0, 4.538596], [5.641042, 1.4955, 4.538596], [14.507061, 0.0, 1.757907], [7.241884, 1.4955, 1.757907], [3.359496, 0.0, 2.808085], [10.624674, 1.4955, 2.808085]]}, "structure_after_relaxing_A": {"symbols": ["O", "O", "O", "O", "O", "O", "O", "O", "O", "O", "O", "O", "Al", "Al", "Al", "Al", "Al", "Ga", "Ga", "Ga"], "cell": [[14.530355, 0.0, 0.0], [0.0, 2.991, 0.0], [3.400135, 0.0, 4.561492]], "positions": [[3.249731, -0.0, 0.975117], [10.560641, 1.4955, 0.95568], [12.936346, -0.0, 0.956943], [5.588854, 1.4955, 0.971198], [8.166638, -0.0, 1.159987], [15.351067, 1.4955, 1.208008], [9.768862, 0.0, 3.393295], [2.50846, 1.4955, 3.375712], [5.050371, 0.0, 3.629187], [12.335211, 1.4955, 3.589908], [14.666368, -0.0, 3.541921], [7.382665, 1.4955, 3.599613], [4.925892, -0.0, 0.010716], [12.233141, 1.4955, 0.01435], [13.009988, -0.0, 4.526999], [5.695576, 1.4955, 4.581751], [14.534619, -0.0, 1.736166], [7.260431, 1.4955, 1.732517], [3.40831, 0.0, 2.832239], [10.671735, 1.4955, 2.823607]]}}], "superlattice": {"thicknesses_A": {"β-Al₀.₇₅Ga₁.₂₅O₃": 13.9, "β-Al₁.₂₅Ga₀.₇₅O₃": 13.7}, "atoms_held": [1, 4, 7, 10, 13, 16, 19, 22, 25, 28, 31, 34, 37, 40, 43, 46, 49, 52, 55, 58, 61, 64, 67, 70, 73, 76, 79, 82, 85, 88, 91, 94, 97, 100, 103, 106, 109, 112, 115, 118], "structure_before_relaxing_A": {"symbols": ["O", "O", "O", "O", "O", "O", "O", "O", "O", "O", "O", "O", "O", "O", "O", "O", "O", "O", "O", "O", "O", "O", "O", "O", "O", "O", "O", "O", "O", "O", "O", "O", "O", "O", "O", "O", "Al", "Al", "Al", "Al", "Al", "Al", "Al", "Al", "Al", "Ga", "Ga", "Ga", "Ga", "Ga", "Ga", "Ga", "Ga", "Ga", "Ga", "Ga", "Ga", "Ga", "Ga", "Ga", "O", "O", "O", "O", "O", "O", "O", "O", "O", "O", "O", "O", "O", "O", "O", "O", "O", "O", "O", "O", "O", "O", "O", "O", "O", "O", "O", "O", "O", "O", "O", "O", "O", "O", "O", "O", "Al", "Al", "Al", "Al", "Al", "Al", "Al", "Al", "Al", "Al", "Al", "Al", "Al", "Al", "Al", "Ga", "Ga", "Ga", "Ga", "Ga", "Ga", "Ga", "Ga", "Ga"], "cell": [[14.530355, 0.0, 0.0], [0.0, 2.991, 0.0], [5.871613, 0.0, 27.569772]], "positions": [[3.30967, 0.0, 0.994753], [6.710191, 0.0, 5.623185], [10.110712, 0.0, 10.251617], [10.526318, 1.4955, 0.982603], [13.926839, 1.4955, 5.611035], [2.797005, 1.4955, 10.239467], [12.834397, 0.0, 0.978918], [1.704563, 0.0, 5.60735], [5.105084, 0.0, 10.235782], [5.634833, 1.4955, 0.960119], [9.035354, 1.4955, 5.588551], [12.435875, 1.4955, 10.216983], [8.169045, 0.0, 1.182758], [11.569566, 0.0, 5.81119], [14.970087, 0.0, 10.439622], [0.830631, 1.4955, 1.227506], [4.231152, 1.4955, 5.855938], [7.631673, 1.4955, 10.48437], [9.8053, 0.0, 3.434029], [13.205821, 0.0, 8.062461], [16.606342, 0.0, 12.690893], [2.484956, 1.4955, 3.448202], [5.885477, 1.4955, 8.076634], [9.285998, 1.4955, 12.705066], [5.045554, 0.0, 3.590169], [8.446075, 0.0, 8.218601], [11.846596, 0.0, 12.847033], [12.34493, 1.4955, 3.650314], [15.745451, 1.4955, 8.278746], [4.615617, 1.4955, 12.907178], [14.651813, 0.0, 3.663766], [3.521979, 0.0, 8.292198], [6.9225, 0.0, 12.92063], [7.463234, 1.4955, 3.630323], [10.863755, 1.4955, 8.258755], [14.264276, 1.4955, 12.887187], [4.983233, 0.0, 0.006579], [8.383754, 0.0, 4.635011], [11.784275, 0.0, 9.263443], [12.187072, 1.4955, 0.017286], [1.057238, 1.4955, 4.645718], [4.457759, 1.4955, 9.27415], [12.986384, 0.0, 4.624654], [16.386905, 0.0, 9.253086], [5.257071, 0.0, 13.881518], [5.713188, 1.4955, 4.613588], [9.113709, 1.4955, 9.24202], [12.51423, 1.4955, 13.870452], [14.468438, 0.0, 1.803399], [3.338604, 0.0, 6.431831], [6.739125, 0.0, 11.060263], [7.278857, 1.4955, 1.768512], [10.679378, 1.4955, 6.396944], [14.079899, 1.4955, 11.025376], [3.368653, 0.0, 2.856913], [6.769174, 0.0, 7.485345], [10.169695, 0.0, 12.113777], [10.691898, 1.4955, 2.849924], [14.092419, 1.4955, 7.478356], [2.962585, 1.4955, 12.106788], [13.451294, 0.0, 14.860413], [16.851429, 0.0, 19.421905], [5.721209, 0.0, 23.983397], [6.231849, 1.4955, 14.840976], [9.631984, 1.4955, 19.402468], [13.032119, 1.4955, 23.96396], [8.607554, 0.0, 14.842239], [12.007689, 0.0, 19.403731], [15.407824, 0.0, 23.965223], [15.790417, 1.4955, 14.856494], [4.660197, 1.4955, 19.417986], [8.060332, 1.4955, 23.979478], [3.837846, 0.0, 15.045283], [7.237981, 0.0, 19.606775], [10.638116, 0.0, 24.168267], [11.022275, 1.4955, 15.093304], [14.42241, 1.4955, 19.654796], [17.822545, 1.4955, 24.216288], [5.44007, 0.0, 17.278591], [8.840205, 0.0, 21.840083], [12.24034, 0.0, 26.401575], [12.710023, 1.4955, 17.261008], [16.110158, 1.4955, 21.8225], [19.510293, 1.4955, 26.383992], [15.251934, 0.0, 17.514483], [18.652069, 0.0, 22.075975], [7.521849, 0.0, 26.637467], [8.006419, 1.4955, 17.475204], [11.406554, 1.4955, 22.036696], [14.806689, 1.4955, 26.598188], [10.337576, 0.0, 17.427217], [13.737711, 0.0, 21.988709], [17.137846, 0.0, 26.550201], [17.584228, 1.4955, 17.484909], [6.454008, 1.4955, 22.046401], [9.854143, 1.4955, 26.607893], [15.127455, 0.0, 13.896012], [3.997235, 0.0, 18.457504], [7.39737, 0.0, 23.018996], [7.904349, 1.4955, 13.899646], [11.304484, 1.4955, 18.461138], [14.704619, 1.4955, 23.02263], [8.681196, 0.0, 18.412295], [12.081331, 0.0, 22.973787], [15.481466, 0.0, 27.535279], [15.897139, 1.4955, 18.467047], [19.297274, 1.4955, 23.028539], [2.295441, 1.4955, 0.020259], [10.205827, 0.0, 15.621462], [13.605962, 0.0, 20.182954], [17.006097, 0.0, 24.744446], [17.461994, 1.4955, 15.617813], [6.331774, 1.4955, 20.179305], [9.731909, 1.4955, 24.740797], [13.609873, 0.0, 16.717535], [17.010008, 0.0, 21.279027], [5.879788, 0.0, 25.840519], [6.342943, 1.4955, 16.708903], [9.743078, 1.4955, 21.270395], [13.143213, 1.4955, 25.831887]]}, "structure_after_relaxing_A": {"symbols": ["O", "O", "O", "O", "O", "O", "O", "O", "O", "O", "O", "O", "O", "O", "O", "O", "O", "O", "O", "O", "O", "O", "O", "O", "O", "O", "O", "O", "O", "O", "O", "O", "O", "O", "O", "O", "Al", "Al", "Al", "Al", "Al", "Al", "Al", "Al", "Al", "Ga", "Ga", "Ga", "Ga", "Ga", "Ga", "Ga", "Ga", "Ga", "Ga", "Ga", "Ga", "Ga", "Ga", "Ga", "O", "O", "O", "O", "O", "O", "O", "O", "O", "O", "O", "O", "O", "O", "O", "O", "O", "O", "O", "O", "O", "O", "O", "O", "O", "O", "O", "O", "O", "O", "O", "O", "O", "O", "O", "O", "Al", "Al", "Al", "Al", "Al", "Al", "Al", "Al", "Al", "Al", "Al", "Al", "Al", "Al", "Al", "Ga", "Ga", "Ga", "Ga", "Ga", "Ga", "Ga", "Ga", "Ga"], "cell": [[14.530355, 0.0, 0.0], [0.0, 2.991, 0.0], [5.871613, 0.0, 27.569772]], "positions": [[3.262744, -0.0, 0.997772], [6.710191, 0.0, 5.623185], [10.110597, -0.0, 10.243189], [10.539601, 1.4955, 0.964433], [13.926839, 1.4955, 5.611035], [2.797606, 1.4955, 10.238218], [12.852193, 0.0, 0.966844], [1.704563, 0.0, 5.60735], [5.106615, 0.0, 10.238948], [5.613137, 1.4955, 0.983791], [9.035354, 1.4955, 5.588551], [12.430551, 1.4955, 10.214632], [8.167589, -0.0, 1.178315], [11.569566, 0.0, 5.81119], [14.969773, -0.0, 10.435538], [0.880811, 1.4955, 1.2062], [4.231152, 1.4955, 5.855938], [7.628533, 1.4955, 10.478039], [9.804423, -0.0, 3.423774], [13.205821, 0.0, 8.062461], [16.610015, -0.0, 12.68674], [2.486653, 1.4955, 3.455901], [5.885477, 1.4955, 8.076634], [9.284073, 1.4955, 12.680001], [5.043229, -0.0, 3.590022], [8.446075, 0.0, 8.218601], [11.832243, -0.0, 12.854001], [12.341168, 1.4955, 3.648794], [15.745451, 1.4955, 8.278746], [4.625444, 1.4955, 12.899843], [14.653459, -0.0, 3.650034], [3.521979, 0.0, 8.292198], [6.938984, 0.0, 12.924854], [7.462786, 1.4955, 3.629963], [10.863755, 1.4955, 8.258755], [14.25452, 1.4955, 12.871971], [4.946589, -0.0, 0.039632], [8.383754, 0.0, 4.635011], [11.781376, -0.0, 9.257642], [12.196108, 1.4955, 0.001544], [1.057238, 1.4955, 4.645718], [4.460535, 1.4955, 9.274841], [12.985105, -0.0, 4.617012], [16.386905, 0.0, 9.253086], [5.274471, 0.0, 13.868161], [5.712484, 1.4955, 4.613538], [9.113709, 1.4955, 9.24202], [12.489382, 1.4955, 13.878297], [14.500742, 0.0, 1.779837], [3.338604, 0.0, 6.431831], [6.743618, 0.0, 11.065065], [7.276681, 1.4955, 1.767891], [10.679378, 1.4955, 6.396944], [14.076097, 1.4955, 11.013935], [3.364511, -0.0, 2.860925], [6.769174, 0.0, 7.485345], [10.165482, -0.0, 12.100793], [10.693191, 1.4955, 2.839507], [14.092419, 1.4955, 7.478356], [2.969383, 1.4955, 12.102152], [13.500428, 0.0, 14.855156], [16.851429, 0.0, 19.421905], [5.721559, 0.0, 23.99265], [6.217731, 1.4955, 14.859651], [9.631984, 1.4955, 19.402468], [13.031604, 1.4955, 23.964804], [8.58716, -0.0, 14.857414], [12.007689, 0.0, 19.403731], [15.406781, -0.0, 23.962634], [15.814015, 1.4955, 14.831346], [4.660197, 1.4955, 19.417986], [8.065625, 1.4955, 23.982015], [3.840653, 0.0, 15.049639], [7.237981, 0.0, 19.606775], [10.638058, 0.0, 24.171357], [10.968605, 1.4955, 15.114636], [14.42241, 1.4955, 19.654796], [17.823902, 1.4955, 24.221493], [5.44094, 0.0, 17.288696], [8.840205, 0.0, 21.840083], [12.24009, 0.0, 26.404652], [12.707099, 1.4955, 17.251111], [16.110158, 1.4955, 21.8225], [19.514522, 1.4955, 26.412256], [15.25342, 0.0, 17.514314], [18.652069, 0.0, 22.075975], [7.539532, 0.0, 26.632015], [8.009842, 1.4955, 17.478035], [11.406554, 1.4955, 22.036696], [14.799568, 1.4955, 26.604987], [10.335328, 0.0, 17.440858], [13.737711, 0.0, 21.988709], [17.124694, -0.0, 26.547748], [17.584765, 1.4955, 17.484925], [6.454008, 1.4955, 22.046401], [9.867154, 1.4955, 26.622416], [15.166751, 0.0, 13.860343], [3.997235, 0.0, 18.457504], [7.400675, 0.0, 23.024848], [7.895784, 1.4955, 13.916217], [11.304484, 1.4955, 18.461138], [14.702212, 1.4955, 23.021981], [8.682004, 0.0, 18.42063], [12.081331, 0.0, 22.973787], [15.46476, -0.0, 27.550485], [15.897972, 1.4955, 18.467043], [19.297274, 1.4955, 23.028539], [2.321402, 1.4955, 0.014911], [10.173239, -0.0, 15.643767], [13.605962, 0.0, 20.182954], [17.002117, -0.0, 24.741779], [17.465364, 1.4955, 15.617835], [6.331774, 1.4955, 20.179305], [9.736191, 1.4955, 24.752474], [13.613704, -0.0, 16.713103], [17.010008, 0.0, 21.279027], [5.885755, 0.0, 25.854554], [6.342216, 1.4955, 16.720032], [9.743078, 1.4955, 21.270395], [13.139108, 1.4955, 25.835515]]}}, "run_times": ["r²SCAN relaxation of a strained layer in the DFT code, 2 runs (20 atoms): 47 to 56 s each on 16 vCPUs (AMD EPYC, Intel Xeon).", "r²SCAN bands and permittivity of a strained layer in the DFT code, 2 runs (20 atoms): 48 to 59 s each on 16 vCPUs (AMD EPYC).", "r²SCAN, HSE06, dielectric-dependent hybrid and spin–orbit levels of a strained layer in the DFT code, 2 runs (20 atoms): 63 to 89 s each on 16 vCPUs (AMD EPYC, Intel Xeon).", "r²SCAN relaxation of the superlattice (120 atoms): 126 s on 16 vCPUs (Intel Xeon)."]}